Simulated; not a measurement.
{"formula": "CdZn2O3", "space_group": "Cc", "property": "surface energy and band edges", "of": {"face": "(0 0 1)", "terminations": ["half a plane of O, with O at 0.16 Å beneath it as cut", "half a plane of O, with CdZn2 at 1.99 Å beneath it as cut"]}, "method": {"name": "r²SCAN on a slab", "program": "dft"}, "notes": ["The cut leaves half of one plane on each side, and a face that ends in a whole plane can have very different values.", "The cut breaks 10.3 Zn–O (1.98 to 1.99 Å) and 6.9 Cd–O (2.19 Å) bonds per nm², for the two new faces together.", "The slab's two sides differ, so its energy and stress are their means, and any pair of numbers is in the order of the terminations.", "The slab is bare and stoichiometric. A learned potential (PET-OMat) chose its cut.", "The remaining notes are on the crystal's structure and ground state.", "The gap of an oxide of Zn, Cd, In or tetravalent Sn in r²SCAN is often half the real one."], "caution": "Some of these results are doubtful; see the notes after them.", "structure": {"cell": {"a": 5.761, "b": 10.081, "c": 5.713, "beta": 108.58}, "sites": [["Cd", "4a", 0, 0.0876, 0], ["Zn", "4a", 0.0004, 0.4176, 0.0068], ["Zn", "4a", 0.0017, 0.2558, 0.508], ["O", "4a", 0.0987, 0.4189, 0.3716], ["O", "4a", 0.1405, 0.2671, 0.8741], ["O", "4a", 0.1429, 0.0986, 0.403]], "relaxed_in": "r²SCAN", "starting_structure": "a calculated one from the Alexandria database", "slab": {"atoms": 36, "thickness_A": 16.2, "surface_cell": {"a": 5.76, "b": 5.81, "gamma": 60.3}}}, "values": {"mean_surface_energy_J_per_m2": null, "ionisation_energy_eV": null, "electron_affinity_eV": null}, "ground_state": {"method": "r²SCAN", "program": "dft", "energy_above_hull_meV_per_atom": 47, "magnetic_order": "none"}, "notes_on_the_results": {"notes": ["As cut, the slab has an electric field inside, from a polar cut or from charge that passes between its sides, and it wasn't relaxed. Another termination of this face needn't have one. Such a field tilts a slab's levels, and makes its energy depend on its thickness. So its figures are unreliable, and none is given as a value."], "on_the_method": {"known_error": "None applies, since it gives no value."}}, "run_times": {"this_property": ["The learned potential PET-OMat, first guess at the structure, which DFT may not use (12 atoms): 8 s on 4 vCPUs (AMD EPYC).", "The learned potential PET-OMat, screening and relaxations of candidate slabs, 5 runs (at most 128 atoms): from 52 s (1 face) to 9.1 min (14 faces) on 16 vCPUs, summing to 16 min.", "r²SCAN relaxation in a fixed cell, 4 runs (cell with vacuum): from 32 s (36 atoms, 16 k-points, 3 steps) to 3.1 min (120 atoms, 8 k-points, 5 steps) on 16 vCPUs (AMD EPYC), summing to 6.1 min.", "r²SCAN single point, 19 runs: from 27 s (84 atoms, 3 k-points, cell with vacuum) to 12 min (120 atoms, 56 k-points, cell with vacuum) on 16 vCPUs (AMD EPYC), summing to 44 min.", "r²SCAN single point, 6 runs: from 19 s (12 atoms, 175 k-points) to 43 s (36 atoms, 9 k-points, cell with vacuum) on 4 vCPUs, summing to 3.1 min.", "r²SCAN single point with band energies, 2 runs (cell with vacuum): 96 s (48 atoms, 25 k-points, bands at 38 k-points) and 5.7 min (120 atoms, 10 k-points, bands at 22 k-points) on 16 vCPUs (AMD EPYC).", "r²SCAN single point with band energies (12 atoms, 5×5×5 k-mesh, bands at 1 k-point): 14 s on 4 vCPUs (AMD EPYC).", "HSE06 single point (12 atoms, 5×5×5 k-mesh): 27 s on 16 vCPUs (AMD EPYC).", "HSE06 single point, 2 runs (cell with vacuum): 5.7 min (36 atoms, 9 k-points) and 42 min (84 atoms, 3 k-points) on 16 vCPUs (AMD EPYC).", "Together these used 32 vCPU-hours.", "These runs were for 7 cuts of its faces together."]}}